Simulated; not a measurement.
{"formula": "NaNiPaSe3", "space_group": "Cmcm", "property": "effective masses", "method": {"name": "r²SCAN without spin–orbit coupling or phonons, as the bare bands' conductivity masses, averaged over each edge's carriers at 300 K", "program": "The DFT code and BoltzTraP2 26.3.1"}, "notes": ["A carrier's mass is the harmonic mean over directions.", "The distance to the next band is the least at one k-point, among the states within 0.1 eV of the edge.", "Values are capped at 50 mₑ. A heavier mass is only rough, and the interpolation's noise can make it far too light.", "In reality an actinide's 5f bands are much changed by spin–orbit coupling and by correlation, which are left out, so the figures for any edge that is made of them are only a rough guide.", "Coordinates of k are in the reciprocal axes of the conventional cell.", "The remaining notes are on the crystal's structure and ground state.", "Few compounds of Pa have been made, so a missing competing phase is likelier than usual.", "With spin–orbit coupling a gap in r²SCAN is usually too narrow, so it needn't be nearer the real one than the gap without."], "caution": "Some of these results are doubtful; see the notes after them.", "structure": {"cell": {"a": 3.96, "b": 13.62, "c": 10.326}, "sites": [["Na", "4c", 0, 0.2477, 0.25], ["Ni", "4c", 0, 0.5227, 0.25], ["Pa", "4a", 0, 0, 0], ["Se", "4c", 0, 0.9203, 0.25], ["Se", "8f", 0, 0.3645, 0.5745]], "relaxed_in": "r²SCAN", "starting_structure": "a calculated one from the Alexandria database"}, "values": {"electron_mass_mₑ": 16, "electron_masses_by_direction_mₑ": {"along a": 5.9, "along b": "over 50", "along c": "over 50"}, "electron_density_of_states_mass_mₑ": 26, "effective_density_of_conduction_states_at_300_K_per_cm3": 3.4e+21, "conduction_bottom_at": "zone-boundary point k = (0.5, 0.5, 0)", "distance_to_the_next_conduction_band_eV": 0.0, "hole_mass_mₑ": 2.7, "hole_masses_by_direction_mₑ": {"along a": 0.97, "along c": 12, "along b": "over 50"}, "hole_density_of_states_mass_mₑ": 7.1, "effective_density_of_valence_states_at_300_K_per_cm3": 4.7e+20, "valence_top_at": "Γ", "distance_to_the_next_valence_band_eV": 0.0}, "ground_state": {"method": "r²SCAN", "program": "dft", "energy_above_hull_meV_per_atom": 0, "magnetic_order": "none"}, "notes_on_the_results": {"notes": ["Electrons, whose edge lies at the zone-boundary point k = (0.5, 0.5, 0): 5.94 mₑ along a, 100 along b and 240 along c, with a harmonic mean of 16.5. Their density-of-states mass, with all bands and valleys, is 26.2 mₑ. At the edge's own wavevector, the next band lies 0.01 eV higher. Among the states within 0.1 eV of the edge, that vertical distance falls to zero.", "Holes, whose edge lies at Γ: 0.97 mₑ along a, 11.7 along c and 350 along b, with a harmonic mean of 2.67. Their density-of-states mass, with all bands and valleys, is 7.06 mₑ. At the edge's own wavevector, the next band lies 0.10 eV lower. Among the states within 0.1 eV of the edge, that vertical distance falls to zero.", "HSE06 puts the conduction bottom near k = (0.33, 1, 0), so the electrons' masses may differ from these.", "HSE06 puts the valence top at zone-boundary point k = (0, 1, 0), so the holes' masses may differ from these.", "The gap of these bands, 0.51 eV, is well under HSE06's with spin–orbit coupling, 1.20, so their edges may be other states than the real ones, or have other shapes.", "The remaining notes are on the crystal's structure and ground state.", "At its size, the gap in r²SCAN is typically 20 to 40% too narrow, by our tests, and can be under half the real one."], "on_the_method": {"known_error": "We have no test on bands as narrow as its electrons', whose masses depend strongly on the functional, and whose real carriers often hop as small polarons."}}, "run_times": {"this_property": ["r²SCAN single point with band energies, 2 runs (12 atoms, 96 k-points): 25 s (bands at 1 k-point) and 72 s (bands at 48 k-points) on 4 vCPUs (Intel Xeon).", "r²SCAN single point with band energies, 4 runs (12 atoms, 96 k-points): from 17 s to 28 s (both of those: bands at 320 k-points) on 16 vCPUs, summing to 91 s.", "BoltzTraP2, band interpolation and Boltzmann transport (12 atoms, 14 bands, 521 irreducible k-points): 8 s on 4 vCPUs (AMD EPYC).", "Together these used 31 vCPU-minutes."]}}